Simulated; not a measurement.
{"formula": "BaAg2SiTe3Se", "space_group": "P1", "property": "dielectric response", "method": {"name": "r²SCAN perturbation theory for the field, and r²SCAN+rVV10 finite displacements for the vibrations, at 0 K", "program": "dft", "known_error": "In our tests against measurements, in r²SCAN, electronic permittivities were typically 5% off (81 crystals)."}, "notes": ["The remaining notes are on the crystal's structure and ground state.", "The ground state's two gaps alone don't show whether spin–orbit coupling has inverted the bands.", "r²SCAN+rVV10 puts Cu's and Ag's filled d levels too high, so such a compound's gap is typically 0.6 to 1.1 eV too narrow, and can close."], "caution": "Some of these results are doubtful; see the notes after them.", "structure": {"cell": {"a": 6.683, "b": 6.828, "c": 6.852, "alpha": 112.75, "beta": 113.96, "gamma": 100.95}, "sites": [["Ag", "1a", 0, 0, 0], ["Ag", "1a", 0.3298, 0.3334, 0.959], ["Ba", "1a", 0.1504, 0.6768, 0.4561], ["Si", "1a", 0.6837, 0.1622, 0.4627], ["Te", "1a", 0.3242, 0.8071, 0.0724], ["Te", "1a", 0.6249, 0.5151, 0.4632], ["Te", "1a", 0.6971, 0.1958, 0.8477], ["Se", "1a", 0.0277, 0.1531, 0.4764]], "relaxed_in": "r²SCAN+rVV10", "starting_structure": "a calculated one from the Open Quantum Materials Database"}, "values": {"static_permittivity": null, "electronic_permittivity": null, "ionic_permittivity": null, "refractive_index": null, "principal_refractive_indices": null, "birefringence": null, "reflectance_below_the_gap": null, "electronic_polarisability_Å3_per_formula_unit": null, "static_permittivity_tensor": null, "electronic_permittivity_tensor": null, "born_charges_e": null, "infrared_active_frequencies_cm-1": null, "permittivity_that_each_adds": null, "other_optical_frequencies_cm-1": null, "highest_polar_longitudinal_frequency_cm-1": null}, "ground_state": {"method": "r²SCAN+rVV10", "program": "dft", "energy_above_hull_meV_per_atom": 35, "magnetic_order": "none"}, "notes_on_the_results": {"notes": ["The numbers that follow are only as calculated, and are too unsure to count as results. In r²SCAN+rVV10 the least direct gap is only 0.15 eV, under our limit of 0.3 eV, below which the response to a field may not be converged.", "Electronic permittivity ε∞, with the ions held: principal values of 7.37, 8.00 and 8.96, with a mean of 8.11. Well below the gap and above the vibrations, the mean gives a refractive index of 2.848, and the birefringence is 0.277. The least direct gap is only 0.15 eV in r²SCAN+rVV10, whose gaps are usually too narrow, so the electronic permittivity and the figures that grow with it may be too large. In our tests r²SCAN's ε∞ was 7% above measurement in GaAs, but 29% in Cu₂O, whose band edge has d states.", "Born charges in e, as means over directions, with their range over an element's sites: Ag +1.04 to +1.25, Ba +2.77, Si +2.41, Te −1.85 to −1.74, Se −2.13.", "Static permittivity, with the ions free and the cell held: principal values of 11.9, 13.9 and 24.6, with a mean of 16.8. Of the 8.70 that the ions add to the mean permittivity, 3.31 comes from the vibration at 16 cm⁻¹ (kinetic energy 70% Ag, 19% Te and 11% Ba) and 1.05 from that at 57 cm⁻¹ (64% Ag, 21% Te and 12% Ba). The polar vibrations' mean frequency, weighted by what each adds and taken over inverse squares, is 24 cm⁻¹.", "Optical vibrations at Γ, without the longitudinal shift, run from 16 to 395 cm⁻¹, and number 21. The lowest optical vibration's kinetic energy is 70% Ag, 19% Te and 11% Ba, and the highest one's 82% Si and 16% Se. With the field that a long polar wave brings, the highest frequency in any direction is 406 cm⁻¹.", "The lowest frequency is too near zero to tell whether the crystal would distort, since for such a vibration a real one under 20 cm⁻¹ can't be told from an imaginary one.", "Spin–orbit coupling may invert the bands, and these values, which leave it out, could then be far off."]}, "run_times": {"this_property": ["r²SCAN+rVV10 finite-difference Γ-point phonons with their ground state, 2 runs (8 atoms): 4.0 min (180 k-points) and 27 min (648 k-points) on 16 vCPUs.", "r²SCAN DFPT permittivity and Born charges with their ground state (8 atoms, 180 k-points, further k-points of its own for the field's response): 2.7 min on 16 vCPUs (AMD EPYC).", "Together these used 9.1 vCPU-hours."]}}